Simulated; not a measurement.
{"formula": "VMoNi4", "space_group": "C2/m", "property": "relaxed structure and formation energy", "method": {"name": "r²SCAN", "program": "dft", "known_error": "On alloys and other crystals with few anions or none in our tests, it missed measured formation enthalpies by 0.05 eV per atom and volumes by 1.5% on average. Its competing phases and elements may have used any of our builds. Put on one zero, their energies agreed within 0.13 meV per atom in nine of ten, but about one magnetic run in fifty ended in another state."}, "notes": ["A learned potential took the relaxation's first steps, and DFT finished it. No distortion of lower symmetry was looked for, except any that an order of spins or orbitals brings, so the crystal may be unstable against one.", "The hull is built from a list of measured and predicted phases of these elements, in the same method. Most of those were relaxed by a learned potential and then loosely by DFT, which in a few left the potential's cell as it was.", "In our tests the cohesive energies of 22 transition metals missed by 0.4 eV per atom on average, and a compound carries its elements' errors in proportion.", "The states at the Fermi level are averaged over about 0.1 eV.", "A label such as Ni1 counts that element's sites, in the structure's order.", "The formation energy is relative to bcc V, bcc Mo and ferromagnetic fcc Ni.", "Our list of phases has no other structure of this formula, so none was compared."], "structure": {"cell": {"a": 7.995, "b": 3.605, "c": 5.076, "beta": 108.6}, "sites": [["V", "2a", 0, 0, 0], ["Mo", "2c", 0, 0, 0.5], ["Ni", "4i", 0.3297, 0, 0.1625], ["Ni", "4i", 0.3321, 0, 0.6688]], "relaxed_in": "r²SCAN", "before_relaxation": {"source": "a calculated one from the Alexandria database", "space_group": "C2/m", "cell": {"a": 8.084, "b": 3.636, "c": 5.139, "beta": 108.62}, "sites": [["V", "2a", 0, 0, 0], ["Mo", "2c", 0, 0, 0.5], ["Ni", "4i", 0.3302, 0, 0.1627], ["Ni", "4i", 0.3324, 0, 0.6691]]}}, "values": {"formation_energy_eV_per_atom": -0.14, "energy_above_hull_meV_per_atom": 21, "cohesive_energy_eV_per_atom": 4.96, "band_gap_eV": 0.0, "states_at_fermi_level_per_eV_per_atom": 0.7, "unenhanced_sommerfeld_coefficient_mJ_per_K2_per_mol_of_atoms": 1.64, "density_g_per_cm3": 9.14, "volume_Å3_per_atom": 11.56, "magnetic_order": "none", "dimensions_of_bonding": 3, "is_polar": false, "nearest_neighbours_Å": {"Ni–Ni": 2.5, "V–Ni": 2.5, "Mo–Ni": 2.52}, "neighbours": {"V": "10 Ni (2 at 2.50, 4 at 2.54 and 4 at 2.55 Å) and 2 Mo at 2.54 Å [cuboctahedron]", "Mo": "10 Ni (2 at 2.52, 4 at 2.55 and 4 at 2.56 Å) and 2 V at 2.54 Å [cuboctahedron]", "Ni1": "3 V (1 at 2.50 and 2 at 2.55 Å), 7 Ni at 2.50 to 2.56 Å and 2 Mo at 2.56 Å [cuboctahedron]", "Ni2": "7 Ni at 2.51 to 2.56 Å, 3 Mo (1 at 2.52 and 2 at 2.55 Å) and 2 V at 2.54 Å [cuboctahedron]"}, "shortest_distances_of_other_pairs_Å": {"V–V": 3.61, "Mo–Mo": 3.61}, "lowest_mixture_of_other_formulas": [{"formula": "VNi3", "space_group": "I4/mmm", "share_of_atoms": 0.667, "formation_energy_eV_per_atom": -0.223, "structure_is_from": "the Materials Project"}, {"formula": "MoNi3", "space_group": "Pmmn", "share_of_atoms": 0.222, "formation_energy_eV_per_atom": -0.054, "structure_is_from": "the Materials Project"}, {"formula": "Mo", "share_of_atoms": 0.111}], "energy_above_that_mixture_meV_per_atom": 21}, "notes_on_the_results": {"notes": ["No lower state came from starting with parallel or opposed spins."]}, "run_times": {"relaxation_and_ground_state": ["The learned potential PET-OMat, first guess at the structure, which DFT may not use (6 atoms): 9 s on 4 vCPUs (AMD EPYC).", "r²SCAN single point, 8 runs (6 atoms): from 9 s (135 k-points, spin-polarised) to 23 s (1,280 k-points) on 4 vCPUs (AMD EPYC), summing to 2.0 min.", "r²SCAN single point, 4 runs (12 atoms, spin-polarised, light settings): from 11 s (240 k-points) to 21 s (288 k-points) on 16 vCPUs (AMD EPYC), summing to 58 s.", "r²SCAN relaxation (6 atoms, 540 k-points, 5 steps): 8 s on 16 vCPUs (AMD EPYC).", "r²SCAN single point with band energies (6 atoms, 675 k-points, bands at 860 k-points): 21 s on 16 vCPUs (AMD EPYC).", "Together these used 32 vCPU-minutes."]}}